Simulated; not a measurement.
{"formula": "SrSiTeO6", "space_group": "P312", "property": "effective masses", "method": {"name": "r²SCAN without spin–orbit coupling or phonons, as the bare bands' conductivity masses, averaged over each edge's carriers at 300 K", "program": "The DFT code and BoltzTraP2 26.3.1", "known_error": "We have no test on bands as narrow as its holes', whose masses depend strongly on the functional, and whose real carriers often hop as small polarons, while in our tests the electrons' masses of 12 semiconductors were 8% off HSE06's."}, "notes": ["A carrier's mass is the harmonic mean over directions.", "The distance to the next band is the least at one k-point, among the states within 0.1 eV of the edge.", "Coordinates of k are in the reciprocal axes of the conventional cell.", "The remaining notes are on the crystal's structure and ground state.", "The gap in r²SCAN is typically 20 to 30% too narrow, by our tests."], "caution": "Some of these results are doubtful; see the notes after them.", "structure": {"cell": {"a": 4.952, "c": 5.44}, "sites": [["Sr", "1a", 0, 0, 0], ["Si", "1d", "1/3", "2/3", 0.5], ["Te", "1f", "2/3", "1/3", 0.5], ["O", "6l", 0.0187, 0.3912, 0.6915]], "relaxed_in": "r²SCAN", "starting_structure": "a calculated one, made by putting other elements into a structure from the Materials Project or the Crystallography Open Database and relaxing it with the learned potential PET-OMat"}, "values": {"electron_mass_mₑ": 0.57, "electron_masses_by_direction_mₑ": {"in the ab plane": 0.49, "along c": 0.88}, "electron_density_of_states_mass_mₑ": 0.58, "effective_density_of_conduction_states_at_300_K_per_cm3": 1.1e+19, "conduction_bottom_at": "Γ", "distance_to_the_next_conduction_band_eV": 3.44, "hole_mass_mₑ": 8.1, "hole_masses_by_direction_mₑ": {"in the ab plane": 8.9, "along c": 6.8}, "hole_density_of_states_mass_mₑ": 20, "effective_density_of_valence_states_at_300_K_per_cm3": 2.2e+21, "valence_top_at": "near k = (0.67, −0.33, 0.23)", "distance_to_the_next_valence_band_eV": 0.03}, "ground_state": {"method": "r²SCAN", "program": "dft", "energy_above_hull_meV_per_atom": 9, "magnetic_order": "none"}, "notes_on_the_results": {"notes": ["HSE06 puts the valence top near k = (0.25, 0, 0), so the holes' masses may differ from these."]}, "run_times": {"this_property": ["r²SCAN single point with band energies, 3 runs (9 atoms, 81 k-points): from 7 s (bands at 1 k-point) to 16 s (bands at 48 k-points) on 4 vCPUs (AMD EPYC), summing to 37 s.", "r²SCAN single point with band energies, 3 runs (9 atoms, 81 k-points): from 8 s (bands at 320 k-points) to 16 s (bands at 286 k-points) on 16 vCPUs (AMD EPYC), summing to 39 s.", "BoltzTraP2, band interpolation and Boltzmann transport (9 atoms, 5 bands, 375 irreducible k-points): 10 s on 4 vCPUs (AMD EPYC).", "Together these used 14 vCPU-minutes."]}}